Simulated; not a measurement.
{"formula": "Cd2GaSbO6", "space_group": "R3", "property": "effective masses", "method": {"name": "r²SCAN without spin–orbit coupling or phonons, as the bare bands' conductivity masses, averaged over each edge's carriers at 300 K", "program": "The DFT code and BoltzTraP2 26.3.1", "known_error": "In our tests against HSE06 with spin–orbit coupling, r²SCAN's mean masses were 8% off for the electrons of 12 semiconductors and 13% off for the holes of nine, which were mostly too light."}, "notes": ["A carrier's mass is the harmonic mean over directions.", "The distance to the next band is the least at one k-point, among the states within 0.1 eV of the edge.", "The remaining notes are on the crystal's structure and ground state.", "The gap of an oxide of Zn, Cd, In or tetravalent Sn in r²SCAN is often half the real one."], "values": {"electron_mass_mₑ": 0.21, "electron_density_of_states_mass_mₑ": 0.21, "effective_density_of_conduction_states_at_300_K_per_cm3": 2.3e+18, "conduction_bottom_at": "Γ", "distance_to_the_next_conduction_band_eV": 3.27, "hole_mass_mₑ": 2.2, "hole_masses_by_direction_mₑ": {"in the ab plane": 2.0, "along c": 2.8}, "hole_density_of_states_mass_mₑ": 3.5, "effective_density_of_valence_states_at_300_K_per_cm3": 1.7e+20, "valence_top_at": "Γ", "distance_to_the_next_valence_band_eV": 0.0}, "structure": {"cell": {"a": 5.413, "c": 13.464}, "sites": [["Cd", "3a", 0, 0, 0], ["Cd", "3a", 0, 0, 0.4998], ["Ga", "3a", 0, 0, 0.2391], ["Sb", "3a", 0, 0, 0.7376], ["O", "9b", 0.0733, 0.3385, 0.8166], ["O", "9b", 0.0741, 0.7334, 0.316]], "relaxed_in": "r²SCAN", "starting_structure": "a calculated one from the Alexandria database"}, "ground_state": {"method": "r²SCAN", "program": "dft", "energy_above_hull_meV_per_atom": 35, "magnetic_order": "none"}, "notes_on_the_results": {"notes": ["Two bands meet at the valence top, to within 5 meV."]}, "run_times": {"this_property": ["r²SCAN single point with band energies, 4 runs (10 atoms, 98 k-points): from 27 s (bands at 79 k-points) to 42 s (bands at 164 k-points) on 4 vCPUs (Intel Xeon), summing to 2.2 min.", "r²SCAN single point with band energies, 2 runs (10 atoms, 98 k-points, bands at 320 k-points): 13 to 15 s each on 16 vCPUs (Intel Xeon).", "BoltzTraP2, band interpolation and Boltzmann transport (10 atoms, 3 bands, 392 irreducible k-points): 25 s on 4 vCPUs (AMD EPYC).", "Together these used 18 vCPU-minutes."]}}